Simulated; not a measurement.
{"title": "Inhibitor's displacement, on α-cristobalite SiO₂(101) with 4.9 single silanols per nm²: first SiMe₃(NMe₂) binds at O–H and loses NMe₂ as HNMe₂; and in this step Al₂Me₆ displaces the grafted silyl group, which leaves with Me", "sort": "inhibitor's displacement", "process": "Steps of this sort occur in area-selective deposition. These molecules and this surface are one of many combinations that were calculated for comparison, and need not be a working process.", "equation": "O–SiMe₃* + Al₂Me₆ → O–Al₂Me₅* + SiMe₄", "notation": "A star marks what is bound to the surface. The atoms before a grafted atom count the surface's hydrogens that its ligands have taken, and it may be bonded to more. Me is methyl and NMe₂ is dimethylamido.", "surface": "α-cristobalite SiO₂(101) with 4.9 single silanols per nm², carrying the product of O–H* + SiMe₃(NMe₂) → O–SiMe₃* + HNMe₂. Its Si atom is bonded to one O of the face's own", "molecules": ["SiMe₃(NMe₂), (dimethylamino)trimethylsilane (DMATMS)", "Al₂Me₆, trimethylaluminium dimer"], "series": [{"series": "on several surfaces: first SiMe₃(NMe₂) binds at X–H and loses NMe₂ as HNMe₂; and in this step Al₂Me₆ displaces the grafted silyl group, which leaves with Me", "what_changes": "the surface", "here": "α-cristobalite SiO₂(101) with 4.9 single silanols per nm²"}, {"series": "on α-cristobalite SiO₂(101) with 4.9 single silanols per nm²: first SiMe₃(NMe₂) binds at O–H and loses NMe₂ as HNMe₂; and in this step a precursor of Al displaces the grafted silyl group, which leaves with Me", "what_changes": "the rest of the precursor", "here": "Al₂Me₆"}], "method": {"slab": "The slab was cut from the bulk crystal, with two sheets of tetrahedra. Its lowest layers are held at the bulk's places, and their cut bonds are capped with H. Its top was annealed with the learned potential PET-MAD-S 1.6, and r²SCAN+rVV10 then chose among several forms. The cell has r²SCAN+rVV10's own lattice constants. For this record DFT relaxed all but the 40 held atoms of the slab's 124 (Si₃₃C₃H₂₄O₆₄), in a periodic cell of 12.86 by 12.86 Å at 99° (1.63 nm²) that is 27.5 Å high.", "dft": "Plane-wave PAW DFT in our DFT code, with a cutoff of 540 eV (around which the plane waves fade out), the Γ point alone, Gaussian smearing of 0.01 eV and a dipole correction. Each gas is one molecule in a box, at the same cutoff. Structures were converged on r²SCAN+rVV10's own forces, to 0.03 eV/Å unless a doubt says otherwise, by our optimiser, in which a learned potential only chooses the next point. Each energy is then a single point with a search for lower electronic states, magnetic ones included. The values in HSE06-D3(BJ), rev-vdW-DF2, RPBE and ωB97M-V are such single points on r²SCAN+rVV10's structures, and not those methods' own minima or saddles. RPBE has no dispersion term, so can put a state that dispersion binds, as it does a large adsorbed molecule, far too high.", "search": "Paths were searched with the potential PET-MAD (PET-MAD-S 1.6, learned from r²SCAN without spin), with D3(BJ) added. From 2 choices of reacting atoms it relaxed 246 poses with the bonds half made, tried to climb from 34 of them to saddles, and drove the bonds from 20 other starts, and found 15 paths, repeats included. A second learned potential made 83 further searches for saddles and relaxed 200 poses of the adsorbed gas. 3 of the lowest paths were then tried in DFT. The record gives one that runs downhill from the gas if there is one, and otherwise the lowest, preferring those without side reactions. Each saddle has a negative curvature in DFT, and was followed down on both sides. A lower path, or another reaction altogether, may exist. Any barrier between the gas and the path's start wasn't searched for in DFT.", "zero_point_terms": "They are harmonic, from the vibrations of 18 atoms at and around the reacting bonds, with all the others held. Each is for r²SCAN+rVV10's own states, and needn't suit a method whose value is between others. None is given for a value whose free molecule isn't wholly among those atoms.", "warnings": "The optimiser's points go through the program's interface for dynamics, which can warn of a trajectory's energy whenever the search jumps to an unrelated structure. A real change of electronic state at a given structure shows against its single point, and is then listed as a doubt."}, "known_errors": ["This sort of step hasn't been checked against measurements. Where 17 of our saddles' energies from the gas were set against experiments, mostly for small molecules on silicon and metals, r²SCAN+rVV10 was off by 0.38 eV on average (70% of their mean size), and too low in 16. On the same structures the error was 0.30 eV (55%) in rev-vdW-DF2, 0.28 eV (51%) in RPBE.", "In 97 random steps of this kind, searched with one potential, a second search with twice the tries found a path more than 0.1 eV lower, or one with no barrier, in 16, where barriers averaged 0.9 eV. Three slower ones hadn't ended, and neither search can find a mechanism that wasn't among its routes.", "On our structures, mostly of non-metals, VASP's single points repeated 133 of r²SCAN+rVV10's barriers to 0.008 eV on average (1% of their mean size), and 159 reaction energies to 0.012 eV (1%). A finer k-mesh moved such values by under 0.01 eV on average (under 1%), and by 0.17 eV at most.", "Energies are electronic ones, extrapolated to no smearing, with no zero-point, thermal or entropy terms and no spin–orbit coupling. They hold for this slab and coverage, and the slab's size wasn't varied for this case."], "doubts": ["Some of these results are doubtful; see the notes after them."], "reacting_bonds": {"site_and_mechanism": "across the silyl group's Si–O bond", "bonds_to_form": ["Al125–O98", "Si112–C126"], "bonds_to_break": ["Si112–O98"], "bonds_free_to_break_or_stay": ["Al125–C126", "Al125–C134"]}, "outcome": "One saddle was found on the path.", "values": [{"quantity": "barrier", "definition": "The energy of the saddle less that of the adsorbed complex. The path itself starts 1.56 eV above the latter, and no barrier between those two was calculated.", "eV": {"r²SCAN+rVV10": 2.16, "HSE06-D3(BJ)": 2.25, "rev-vdW-DF2": 2.13, "RPBE": 2.63, "ωB97M-V": 2.11}, "agreement": "The slab's 4 methods with dispersion span 0.14 eV, or 6% of r²SCAN+rVV10's value.", "zero_point_term_to_add_eV": {"r²SCAN+rVV10": -0.03}}, {"quantity": "saddle's energy from the gas", "definition": "The energy of the saddle less that of the reactants apart. It's negative where the saddle lies below the gas's level.", "eV": {"r²SCAN+rVV10": 1.36, "HSE06-D3(BJ)": 1.37, "rev-vdW-DF2": 1.43, "RPBE": 3.05, "ωB97M-V": 1.26}, "agreement": "The slab's 4 methods with dispersion agree on the sign, and span 0.17 eV, or 12% of r²SCAN+rVV10's value. RPBE, without dispersion, has the same sign as r²SCAN+rVV10."}, {"quantity": "reverse barrier", "definition": "The energy of the saddle less that of the path's end.", "eV": {"r²SCAN+rVV10": 2.29, "HSE06-D3(BJ)": 2.37, "rev-vdW-DF2": 2.28, "RPBE": 2.93, "ωB97M-V": 2.29}, "agreement": "The slab's 4 methods with dispersion span 0.09 eV, or 4% of r²SCAN+rVV10's value.", "zero_point_term_to_add_eV": {"r²SCAN+rVV10": -0.03}}, {"quantity": "largest rise", "definition": "Each method's own largest rise from one state to a later one, between the reactants and the products, among the states that it calculated. In r²SCAN+rVV10 it's from the adsorbed complex to the saddle.", "eV": {"r²SCAN+rVV10": 2.16, "HSE06-D3(BJ)": 2.25, "rev-vdW-DF2": 2.13, "RPBE": 3.05, "ωB97M-V": 2.11}, "agreement": "The slab's 4 methods with dispersion span 0.14 eV, or 6% of r²SCAN+rVV10's value.", "zero_point_term_to_add_eV": {"r²SCAN+rVV10": -0.03}}, {"quantity": "adsorption energy", "definition": "The energy of the adsorbed complex less that of the reactants apart. It's negative where the gas binds, before it reacts. Only places near the reacting sites were searched.", "eV": {"r²SCAN+rVV10": -0.8, "HSE06-D3(BJ)": -0.88, "rev-vdW-DF2": -0.7, "RPBE": 0.42, "ωB97M-V": -0.85}, "agreement": "The slab's 4 methods with dispersion agree on the sign, and span 0.18 eV, or 23% of r²SCAN+rVV10's value. RPBE, without dispersion, has the opposite sign to r²SCAN+rVV10."}, {"quantity": "reaction energy", "definition": "The energy of the products apart less that of the reactants apart. It's negative where the step releases energy. The surface after was relaxed from this path's end, and may not be in its lowest form.", "eV": {"r²SCAN+rVV10": -0.44, "HSE06-D3(BJ)": -0.41, "rev-vdW-DF2": -0.39, "RPBE": -0.1, "ωB97M-V": -0.48}, "agreement": "The slab's 4 methods with dispersion agree on the sign, and span 0.09 eV, or 20% of r²SCAN+rVV10's value. RPBE, without dispersion, has the same sign as r²SCAN+rVV10."}, {"quantity": "reaction energy to the lowest product found", "definition": "The same equation's energy, to the lowest product found, which DFT relaxed from a like state that this or another case had reached on the same face. This case's series take this value. In it Al125 is bonded to O104, C126, C130 and C147; Al138 is bonded to O104, C143, C139 and C147.", "eV": {"r²SCAN+rVV10": -1.08, "HSE06-D3(BJ)": -1.09, "rev-vdW-DF2": -0.99, "RPBE": -0.47, "ωB97M-V": -1.12}, "agreement": "The slab's 4 methods with dispersion agree on the sign, and span 0.13 eV, or 12% of r²SCAN+rVV10's value. RPBE, without dispersion, has the same sign as r²SCAN+rVV10."}, {"quantity": "reaction energy before anything leaves", "definition": "The energy of the path's end less that of the reactants apart.", "eV": {"r²SCAN+rVV10": -0.93, "HSE06-D3(BJ)": -1.0, "rev-vdW-DF2": -0.85, "RPBE": 0.12, "ωB97M-V": -1.03}, "agreement": "The slab's 4 methods with dispersion agree on the sign, and span 0.18 eV, or 19% of r²SCAN+rVV10's value. RPBE, without dispersion, has the opposite sign to r²SCAN+rVV10."}, {"quantity": "desorption energy of what leaves", "definition": "The energy of the products apart less that of the path's end. It includes the surface's relaxation afterwards, and no barrier to it was searched for.", "eV": {"r²SCAN+rVV10": 0.5, "HSE06-D3(BJ)": 0.59, "rev-vdW-DF2": 0.46, "RPBE": -0.23, "ωB97M-V": 0.55}, "agreement": "The slab's 4 methods with dispersion agree on the sign, and span 0.13 eV, or 26% of r²SCAN+rVV10's value. RPBE, without dispersion, has the opposite sign to r²SCAN+rVV10."}], "notes": ["No rate is given, since the barrier or the vibrations that were calculated don't support one."], "states": {"about": "All of these are r²SCAN+rVV10's, unless a key names another method. An atom's number is its place in the cell, and a bonded neighbour is any atom within about 1.3 times the sum of the covalent radii, which at a saddle can be a mere contact. Energies count from the surface before the step, with any arriving gas far away. An imaginary wavenumber is from DFT's curvature along a direction that the optimiser's model gave, so its size is a lower limit. Stiff vibrations are the harmonic ones above 1300 cm⁻¹, of the atoms around the reacting bonds alone. A slab's gap and edges are those of the whole thin slab at its k-points, surface states and underside included, so they aren't the material's own. Where a molecule has no bound empty level, its LUMO is a state of its box. The dipole is the whole cell's, and is positive where its positive end is on top.", "in_order": [{"state": "the surface before the step", "is": "a minimum", "lengths_Å": {"Si112–O98": 1.67}, "bonded_neighbours_Å": {"O98": "Si74 1.60, Si112 1.67", "Si112": "O98 1.67, C121 1.86, C117 1.86, C113 1.86"}, "bader_charges_e": {"O98": -1.69, "Si112": 3.05}, "gap_eV": {"r²SCAN+rVV10": 5.97, "HSE06-D3(BJ)": 6.82}, "band_edges_from_the_vacuum_eV": {"r²SCAN+rVV10": {"highest_filled": -7.32, "lowest_empty": -1.35}, "HSE06-D3(BJ)": {"highest_filled": -7.99, "lowest_empty": -1.17}}, "dipole_e_Å": 0.13}, {"state": "the arriving gas", "is": "a molecule of Al₂C₆H₁₈", "lengths_Å": {"Al125–C126": 1.95, "Al125–C134": 2.13}, "bonded_neighbours_Å": {"Al125": "C126 1.95, C130 1.96, C147 2.13, C134 2.13", "C126": "H127 1.09, H128 1.09, H129 1.09, Al125 1.95", "C134": "H136 1.09, H135 1.10, H137 1.10, Al138 2.13, Al125 2.13"}, "bader_charges_e": {"Al125": 2.39, "C126": -0.72, "C134": -0.9}, "homo_lumo_gap_eV": {"r²SCAN+rVV10": 6.08, "HSE06-D3(BJ)": 6.39}}, {"state": "the adsorbed complex", "is": "a minimum off the path, the lowest that was found with the gas whole, which may lie at another site", "energy_eV": -0.8, "lengths_Å": {"Al125–C126": 1.95, "Al125–C134": 2.11, "H132–H102": 1.91, "C130–H102": 2.37}, "bonded_neighbours_Å": {"H102": "O99 0.97", "Al125": "C126 1.95, C130 1.98, C147 2.11, C134 2.11", "C126": "H129 1.09, H128 1.09, H127 1.09, Al125 1.95", "C130": "H131 1.09, H133 1.09, H132 1.10, Al125 1.98", "H132": "C130 1.10", "C134": "H136 1.09, H135 1.10, H137 1.10, Al125 2.11, Al138 2.17"}, "bader_charges_e": {"H102": 0.62, "Al125": 2.4, "C126": -0.72, "C130": -0.7, "H132": -0.04, "C134": -0.88, "sum over the atoms from the gas": 0.05}, "gap_eV": {"r²SCAN+rVV10": 5.17, "HSE06-D3(BJ)": 5.96}, "dipole_e_Å": 0.24}, {"state": "the path's start", "is": "a minimum", "energy_eV": 0.76, "lengths_Å": {"Al125–O98": 2.22, "Si112–C126": 3.35, "Si112–O98": 1.78, "Al125–C126": 1.96, "Al125–C134": 5.15}}, {"state": "the saddle", "is": "a saddle", "energy_eV": 1.36, "lengths_Å": {"Al125–O98": 1.82, "Si112–C126": 2.44, "Si112–O98": 2.16, "Al125–C126": 2.03, "Al125–C134": 5.15}, "angles_deg": {"Si112–O98–Al125": 89, "C126–Al125–O98": 97, "C134–Al125–O98": 112, "O98–Si112–C126": 77, "Al125–C126–Si112": 77}, "imaginary_wavenumber_per_cm": 189, "bonded_neighbours_Å": {"O98": "Si74 1.64, Si112 2.16, Al125 1.82", "Si112": "C113 1.86, C121 1.87, C117 1.90, O98 2.16", "Al125": "O98 1.82, C130 1.98, C147 2.01, C126 2.03", "C126": "H127 1.08, H128 1.09, H129 1.10, Al125 2.03", "C134": "H136 1.09, H135 1.09, H137 1.10, Al138 1.96"}, "bader_charges_e": {"O98": -1.7, "Si112": 2.83, "Al125": 2.44, "C126": -0.75, "C134": -0.71}, "gap_eV": {"r²SCAN+rVV10": 4.55, "HSE06-D3(BJ)": 5.38}, "dipole_e_Å": 0.04}, {"state": "the path's end", "is": "a minimum", "energy_eV": -0.93, "lengths_Å": {"Al125–O98": 1.73, "Si112–C126": 1.87, "Si112–O98": 5.04, "Al125–C126": 3.69, "Al125–C134": 5.12}, "bonded_neighbours_Å": {"O98": "Si74 1.59, Al125 1.73", "Si112": "C113 1.87, C117 1.87, C126 1.87, C121 1.88", "Al125": "O98 1.73, O105 2.04, C130 1.95, C147 1.98", "C126": "H127 1.09, H129 1.09, H128 1.09, Si112 1.87", "C134": "H136 1.09, H137 1.10, H135 1.10, Al138 1.96"}, "bader_charges_e": {"O98": -1.7, "Si112": 2.94, "Al125": 2.48, "C126": -0.73, "C134": -0.72}, "gap_eV": {"r²SCAN+rVV10": 4.74, "HSE06-D3(BJ)": 5.54}, "dipole_e_Å": -0.09, "other_bonds_since_the_reactants": "O105–Al125 formed"}, {"state": "the surface after the step", "is": "a minimum", "lengths_Å": {"Al125–O98": 1.73, "Al125–C134": 5.2}, "stiff_vibrations_per_cm": [1448, 1450, 3000, 3069, 3080], "bonded_neighbours_Å": {"O98": "Si74 1.59, Al125 1.73", "Al125": "O98 1.73, O105 2.03, C130 1.95, C147 1.98", "C134": "H136 1.09, H135 1.09, H137 1.10, Al138 1.96"}, "bader_charges_e": {"O98": -1.7, "Al125": 2.48, "C134": -0.72}, "gap_eV": {"r²SCAN+rVV10": 4.72, "HSE06-D3(BJ)": 5.51}, "band_edges_from_the_vacuum_eV": {"r²SCAN+rVV10": {"highest_filled": -6.42, "lowest_empty": -1.7}, "HSE06-D3(BJ)": {"highest_filled": -7.05, "lowest_empty": -1.53}}, "dipole_e_Å": -0.16, "other_bonds_since_the_reactants": "O105–Al125 formed"}, {"state": "the leaving gas", "is": "a molecule of SiC₄H₁₂", "lengths_Å": {"Si112–C126": 1.87}, "stiff_vibrations_per_cm": [1455, 1457, 3021, 3095, 3097], "bonded_neighbours_Å": {"Si112": "C126 1.87, C121 1.87, C113 1.87, C117 1.87", "C126": "H129 1.09, H127 1.09, H128 1.09, Si112 1.87"}, "bader_charges_e": {"Si112": 2.94, "C126": -0.72}, "homo_lumo_gap_eV": {"r²SCAN+rVV10": 7.07, "HSE06-D3(BJ)": 7.35}}]}, "structures": {"about": "Positions in Å of the reacting groups and the atoms that hold them, with the vacuum along +z. The slab is periodic in its plane, so two bonded atoms may be printed a cell apart. The minima and saddles are r²SCAN+rVV10's.", "the path's start": "Si74 1.22 10.57 12.73; O98 1.28 10.79 14.40; O105 0.99 15.10 14.29; Si112 0.80 9.43 15.44; C113 2.24 8.25 15.50; H114 2.04 7.37 14.90; H115 3.17 8.70 15.16; H116 2.39 7.91 16.53; C117 0.21 9.89 17.15; H118 -0.76 10.39 17.11; H119 0.88 10.44 17.80; H120 0.04 8.91 17.60; C121 -0.74 8.68 14.74; H122 -1.59 9.34 14.93; H123 -0.91 7.75 15.29; H124 -0.74 8.45 13.68; Al125 2.21 12.25 15.77; C126 3.25 11.11 16.99; H127 2.96 10.10 17.26; H128 4.28 11.07 16.62; H129 3.29 11.68 17.93; C130 3.41 13.79 15.36; H131 3.55 14.25 14.38; H132 4.40 13.41 15.64; H133 3.19 14.59 16.07; C134 -1.63 13.41 18.99; H135 -1.51 12.35 19.23; H136 -0.82 13.95 19.49; H137 -2.56 13.73 19.49; Al138 -1.72 13.77 17.07; C139 -1.71 15.67 16.49; H140 -1.28 16.33 17.25; H141 -2.73 16.01 16.31; H142 -1.12 15.80 15.57; C143 -2.85 12.51 16.01; H144 -3.85 12.88 15.76; H145 -2.41 12.11 15.09; H146 -3.02 11.63 16.65; C147 0.44 13.02 16.36; H148 -0.04 12.29 17.02; H149 -0.12 13.22 15.44; H150 0.69 13.95 16.88", "the saddle": "Si74 1.22 10.54 12.64; O98 1.31 10.82 14.26; O105 0.97 15.09 14.30; Si112 0.92 9.35 15.79; C113 2.23 8.06 15.53; H114 1.79 7.17 15.09; H115 3.03 8.40 14.86; H116 2.71 7.78 16.47; C117 0.21 9.43 17.55; H118 -0.82 9.09 17.56; H119 0.24 10.42 18.00; H120 0.80 8.77 18.19; C121 -0.64 8.87 14.88; H122 -1.43 9.62 15.00; H123 -0.98 7.96 15.38; H124 -0.54 8.65 13.82; Al125 1.75 12.02 15.56; C126 2.69 10.70 16.79; H127 2.64 9.79 17.37; H128 3.67 10.72 16.31; H129 2.68 11.49 17.57; C130 3.10 13.46 15.54; H131 3.38 13.94 14.60; H132 4.03 13.04 15.94; H133 2.82 14.26 16.25; C134 -2.15 12.83 18.83; H135 -2.05 11.74 18.88; H136 -1.35 13.26 19.43; H137 -3.09 13.08 19.33; Al138 -2.17 13.49 16.98; C139 -1.93 15.43 16.67; H140 -1.53 15.94 17.55; H141 -2.89 15.92 16.45; H142 -1.25 15.64 15.84; C143 -3.38 12.50 15.74; H144 -4.28 13.04 15.41; H145 -2.92 12.07 14.84; H146 -3.76 11.64 16.30; C147 -0.04 12.65 16.21; H148 -0.70 11.80 16.35; H149 -0.38 13.32 15.41; H150 0.16 13.19 17.14", "the path's end": "Si74 1.22 10.65 12.38; O98 1.36 11.50 13.71; O105 1.35 14.53 14.19; Si112 -0.08 7.99 17.03; C113 0.93 6.44 16.72; H114 0.31 5.54 16.80; H115 1.38 6.45 15.72; H116 1.74 6.36 17.45; C117 -0.81 7.92 18.75; H118 -1.46 7.05 18.87; H119 -1.40 8.81 18.97; H120 -0.02 7.85 19.51; C121 -1.49 8.12 15.79; H122 -2.12 8.98 16.04; H123 -2.09 7.21 15.82; H124 -1.12 8.27 14.77; Al125 1.23 12.66 14.99; C126 1.02 9.49 16.87; H127 1.89 9.41 17.53; H128 1.39 9.61 15.85; H129 0.49 10.40 17.15; C130 2.70 12.93 16.24; H131 3.64 13.20 15.76; H132 2.90 12.02 16.81; H133 2.46 13.71 16.97; C134 -2.57 11.89 18.33; H135 -2.45 10.85 18.01; H136 -1.72 12.12 18.98; H137 -3.46 11.91 18.97; Al138 -2.75 13.10 16.80; C139 -2.58 15.06 17.03; H140 -2.21 15.34 18.03; H141 -3.54 15.58 16.90; H142 -1.88 15.50 16.31; C143 -4.03 12.49 15.41; H144 -4.70 13.23 14.95; H145 -3.59 11.91 14.59; H146 -4.72 11.80 15.91; C147 -0.61 12.69 15.74; H148 -1.03 11.68 15.67; H149 -1.16 13.41 15.13; H150 -0.48 13.01 16.77"}, "notes_on_the_results": {"doubts": ["The path's start lies 1.56 eV above the adsorbed complex. No path up to it was converged, so a higher saddle may lie there. Or a much easier way may start from that complex.", "The path starts where Al125–C134 parted already. No path up to there was converged, so a higher saddle may come first."]}, "run_times": ["search for the lowest product with the learned potential PET-MAD and D3(BJ), 2 runs (134 to 150 atoms): 604 to 1,050 s each on 16 vCPUs (AMD EPYC).", "first guesses at the step's saddles with the learned potential PET-MAD and D3(BJ), 2 runs (134 to 150 atoms): 273 to 687 s each on 16 vCPUs (AMD EPYC, Intel Xeon).", "relaxations with a learned potential, and not DFT, 3 runs (124 to 150 atoms): 37 to 66 s each on one shared H100.", "checks of the proposed structures with the learned potential PET-MAD and D3(BJ), 3 runs (134 to 150 atoms): 56 to 143 s each on 8 vCPUs (AMD EPYC, Intel Xeon).", "r²SCAN+rVV10 relaxation in our DFT code, with the learned potential PET-MAD choosing the steps, 16 runs (112 to 150 atoms): 32 to 948 s each on 16 vCPUs (AMD EPYC, Intel Xeon).", "r²SCAN+rVV10 single point in our DFT code, with a search for lower electronic states, 19 runs (112 to 150 atoms): 43 to 188 s each on 16 vCPUs (AMD EPYC, AMD EPYC 9755, Intel Xeon, Intel Xeon 6975P-C).", "r²SCAN+rVV10 relaxation of a molecule in our DFT code, with the learned potential PET-MAD choosing the steps, 3 runs (17 to 26 atoms): 37 to 83 s each on 8 vCPUs (AMD EPYC, AMD EPYC 9755, Intel Xeon).", "r²SCAN+rVV10 single point of a molecule in our DFT code, with a search for lower electronic states, 3 runs (17 to 26 atoms): 52 to 101 s each on 8 vCPUs (AMD EPYC, AMD EPYC 9755, Intel Xeon).", "search for the step's paths with the learned potential PET-MAD and D3(BJ) (150 atoms): 9,686 s on 16 vCPUs (AMD EPYC).", "searches for saddles and their ends with a learned potential, and not DFT, 2 runs (150 atoms): 31 to 853 s each on one shared H100.", "r²SCAN+rVV10 search for saddles and their ends in our DFT code, with the learned potential PET-MAD choosing the steps, 3 runs (150 atoms): 1,829 to 4,982 s each on 16 vCPUs (Intel Xeon).", "rev-vdW-DF2 single point in our DFT code, with a search for lower electronic states, 2 runs (124 to 133 atoms): 71 to 125 s each on 16 vCPUs (AMD EPYC, Intel Xeon).", "RPBE single point in our DFT code, with a search for lower electronic states, 2 runs (124 to 133 atoms): 34 to 38 s each on 16 vCPUs (AMD EPYC, Intel Xeon).", "HSE06-D3(BJ) single point in our DFT code, with a search for lower electronic states (133 atoms): 23 s on one H100.", "ωB97M-V single point in our DFT code, with a search for lower electronic states (133 atoms): 30 s on one H100.", "rev-vdW-DF2 single point of a molecule in our DFT code, with a search for lower electronic states, 2 runs (17 to 26 atoms): 39 to 68 s each on 8 vCPUs (AMD EPYC 9755).", "RPBE single point of a molecule in our DFT code, with a search for lower electronic states, 2 runs (17 to 26 atoms): 17 to 44 s each on 8 vCPUs (AMD EPYC 9755).", "HSE06-D3(BJ) single point of a molecule in our DFT code, with a search for lower electronic states (26 atoms): 49 s on 16 vCPUs (Intel Xeon).", "ωB97M-V single point of a molecule in our DFT code, with a search for lower electronic states (26 atoms): 94 s on 16 vCPUs (Intel Xeon).", "HSE06-D3(BJ) single point of a molecule in our DFT code, with a search for lower electronic states (17 atoms): 77 s on 8 vCPUs (AMD EPYC 9755).", "ωB97M-V single point of a molecule in our DFT code, with a search for lower electronic states (17 atoms): 161 s on 8 vCPUs (AMD EPYC 9755).", "HSE06-D3(BJ) single point in our DFT code, with a search for lower electronic states (124 atoms): 19 s on one H200.", "ωB97M-V single point in our DFT code, with a search for lower electronic states (124 atoms): 26 s on one H200.", "rev-vdW-DF2 single points on 4 structures in our DFT code, with a search for lower electronic states (150 atoms): 460 s on 16 vCPUs (Intel Xeon).", "RPBE single points on 4 structures in our DFT code, with a search for lower electronic states (150 atoms): 236 s on 16 vCPUs (Intel Xeon Platinum 8488C).", "HSE06-D3(BJ) single points on 4 structures in our DFT code, with a search for lower electronic states (150 atoms): 727 s on 16 vCPUs (AMD EPYC 9R45).", "ωB97M-V single points on 4 structures in our DFT code, with a search for lower electronic states (150 atoms): 4,524 s on 16 vCPUs (Intel Xeon).", "r²SCAN+rVV10 force constants by finite differences in our DFT code, 5 runs (124 to 150 atoms): 362 to 2,120 s each on 16 vCPUs (AMD EPYC, AMD EPYC 9R45, Intel Xeon).", "r²SCAN+rVV10 force constants by finite differences in our DFT code, 2 runs (17 to 26 atoms): 581 to 1,610 s each on 8 vCPUs (AMD EPYC 9755)."]}